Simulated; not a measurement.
{"formula": "Mg3ScS4", "space_group": "I4/mmm", "property": "plasma frequency and Fermi velocity", "method": {"name": "r²SCAN", "program": "The DFT code and BoltzTraP2 26.3.1", "known_error": "In our tests on 28 metals, its plasma frequencies missed the measured ones by 13% in the median and were mostly too high, most of all in the magnets Fe and FeSn, at 1.7 and 2.6 times the measured."}, "notes": ["BoltzTraP2 interpolated the bands from 495 irreducible k-points. The sums over the Fermi surface are at 300 K, without spin–orbit coupling. The plasma frequency is Drude's, unscreened. All electrons are taken to have one mean free path λ, which isn't calculated. Correlations that make electrons heavier are left out.", "These are the figures of the magnetic order that is given, and can change much with that order."], "caution": "The crystal's structure or ground state is in some doubt; see the notes after the results.", "values": {"plasma_frequency_eV": 2.61, "rms_fermi_velocity_1e5_m_per_s": 3.86, "resistivity_times_mean_free_path_1e-16_ohm_m2": 29.9, "lowest_plasma_frequency_eV": 0.71, "highest_plasma_frequency_eV": 3.16, "resistivity_times_mean_free_path_along_best_axis_1e-16_ohm_m2": 20.7, "resistivity_times_mean_free_path_along_worst_axis_1e-16_ohm_m2": 262}, "structure": {"cell": {"a": 5.202, "c": 10.502}, "sites": [["Mg", "2a", 0, 0, 0], ["Mg", "4d", 0, 0.5, 0.25], ["Sc", "2b", 0, 0, 0.5], ["S", "4c", 0, 0.5, 0], ["S", "4e", 0, 0, 0.2455]], "relaxed_in": "r²SCAN", "starting_structure": "a calculated one from the Alexandria database"}, "ground_state": {"method": "r²SCAN", "program": "dft", "energy_above_hull_meV_per_atom": 91, "magnetic_order": "antiferromagnetic"}, "notes_on_the_results": {"notes": ["The plasma frequency is 3.16 eV in the ab plane and 0.71 along c, with a root mean square of 2.61. On their own k-mesh, these sums have 0.31 states per eV and atom at the Fermi level.", "The resistivity times λ is 20.7 × 10⁻¹⁶ Ω m² in the ab plane and 262 along c, with a harmonic mean of 29.9.", "The remaining notes are on the crystal's structure and ground state.", "Only some starts reach its moments, and DFT often gives such a metal moments that the real one lacks, so this one's may not be real."]}, "run_times": {"this_property": ["r²SCAN single point with band energies, 7 runs (16 atoms, 300 k-points, spin-polarised): from 27 s (bands at 320 k-points) to 76 s (bands at 495 k-points) on 16 vCPUs (Intel Xeon), summing to 5.3 min.", "BoltzTraP2, band interpolation and Boltzmann transport, 4 runs (16 atoms): from 5 s (16 bands, 40 irreducible k-points) to 7 s (16 bands, 495 irreducible k-points) on 4 vCPUs, summing to 24 s.", "Together these used 86 vCPU-minutes."]}}